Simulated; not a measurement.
{"formula": "ScPtGa5", "space_group": "P4/mmm", "property": "electric field gradients and quadrupole couplings", "method": {"name": "r²SCAN", "program": "dft", "known_error": "These runs use's own PAW data, which differ from the ground state's."}, "notes": ["The gradients are for atoms at rest. Vzz is the tensor's principal value of largest size. A coupling is the size of eQVzz/h, for the isotope's tabulated quadrupole moment Q (Stone, IAEA, INDC(NDS)-0833, 2021). A site's number counts its element's sites in the structure's order.", "Spin–orbit coupling is left out, which can move the gradients at and beside Pt. In our tests it moved some heavy elements' by next to nothing, and Bi's in Bi₂Se₃ by over half.", "We haven't compared a gradient at Pt with measurement, so the known error doesn't cover it."], "caution": "Some of these results are doubtful; see the notes after them.", "values": {"sites": {"Sc": {"Vzz_1e21_V_per_m2": -0.53, "asymmetry": 0.0, "isotope": "45Sc", "quadrupole_coupling_size_MHz": 2.84, "highest_NQR_line_MHz": 0.608}, "Pt": {"Vzz_1e21_V_per_m2": 4.24, "asymmetry": 0.0, "Vzz_axis": "along c"}, "Ga1": {"Vzz_1e21_V_per_m2": 2.61, "asymmetry": 0.0, "isotope": "69Ga", "quadrupole_coupling_size_MHz": 10.8, "highest_NQR_line_MHz": 5.4}, "Ga2": {"Vzz_1e21_V_per_m2": 11.2, "asymmetry": 0.37, "isotope": "69Ga", "quadrupole_coupling_size_MHz": 46.3, "highest_NQR_line_MHz": 23.7}}}, "structure": {"cell": {"a": 4.265, "c": 6.643}, "sites": [["Sc", "1a", 0, 0, 0], ["Pt", "1b", 0, 0, 0.5], ["Ga", "1c", 0.5, 0.5, 0], ["Ga", "4i", 0, 0.5, 0.2879]], "relaxed_in": "r²SCAN", "starting_structure": "a calculated one from the Alexandria database"}, "ground_state": {"method": "r²SCAN", "program": "dft", "energy_above_hull_meV_per_atom": 26, "magnetic_order": "none"}, "notes_on_the_results": {"notes": ["By Löwdin's projections in the DFT code, Pt's d orbitals hold 8.94 electrons, and dxy + dx²−y² − (dxz + dyz)/2 − dz² is −0.03, with z along the axis of Vzz. These counts move charge from anions to cations, so they compare only between sites with like neighbours, and to about 0.03 electron. A positive imbalance makes Vzz more positive, but uneven p orbitals, which aren't counted, often outweigh it.", "The gradient at Pt is what is left of large parts that cancel.", "At Sc, Ga1 and Ga2, a coarser mesh of k-points may change the gradient by up to a quarter, or by 0.04 × 10²¹ V/m² where it is small."]}, "run_times": {"this_property": ["r²SCAN single point with electric field gradients (7 atoms, 3,200 k-points): 35 s on 4 vCPUs (Intel Xeon).", "r²SCAN single point with electric field gradients on a coarser k-mesh as a check (7 atoms, 1,536 k-points): 19 s on 4 vCPUs (Intel Xeon).", "r²SCAN single point (7 atoms, 720 k-points): 21 s on 4 vCPUs (AMD EPYC).", "Together these used 5.0 vCPU-minutes."]}}